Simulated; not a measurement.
{"formula": "C12H6Li2O4", "space_group": "P2_1/c", "property": "point defect", "of": {"defect": "O vacancy", "site": ["O", "4e", 0.1005, 0.6716, 0.5683]}, "method": {"name": "HSE06 supercell at one k-point, with the atoms held where r²SCAN+rVV10 left them after a search in PBEsol, and corrected for its size", "program": "VASP 6.6.1, with our DFT code for the band gap and the permittivities, and pydefect 0.10.1 for the correction", "known_error": "Seven anion vacancies' levels were 0.5 eV from measured ones on average."}, "notes": ["The remaining notes are on the crystal's structure and ground state.", "The gap in r²SCAN+rVV10 is typically 20 to 30% too narrow, by our tests."], "caution": "Some of these results are doubtful; see the notes after them.", "structure": {"cell": {"a": 10.192, "b": 5.347, "c": 8.355, "beta": 100.76}, "sites": [["Li", "4e", 0.014, 0.1144, 0.147], ["H", "4e", 0.2732, 0.1774, 0.208], ["H", "4e", 0.2979, 0.6449, 0.4416], ["H", "4e", 0.497, 0.0545, 0.1673], ["C", "4e", 0.1401, 0.611, 0.1127], ["C", "4e", 0.2713, 0.5258, 0.0759], ["C", "4e", 0.3281, 0.2032, 0.6391], ["C", "4e", 0.3415, 0.6792, 0.9892], ["C", "4e", 0.4533, 0.2288, 0.1177], ["C", "4e", 0.4711, 0.6146, 0.9668], ["O", "4e", 0.0776, 0.0351, 0.6913], ["O", "4e", 0.1005, 0.6716, 0.5683]], "relaxed_in": "r²SCAN+rVV10", "starting_structure": "a measured one from the Crystallography Open Database"}, "values": {"host_band_gap_eV": 3.26, "stable_charges": [1, 0], "transition_levels": [{"charges": "+1/0", "above_valence_band_eV": 1.58, "below_conduction_band_eV": 1.69}]}, "ground_state": {"method": "r²SCAN+rVV10", "program": "our DFT code", "energy_above_hull_meV_per_atom": 140, "magnetic_order": "none"}, "notes_on_the_results": {"notes": ["Charges from +2 to −2 were calculated, in a supercell of 96 atoms whose images lie 9.9 Å apart. There, at one mean-value k-point, away from Γ, VASP relaxed nine defect structures with PBEsol, and then, with r²SCAN+rVV10, the best at each charge that the defect held. A relaxation stops, often at its first step in the second functional, once it is predicted to gain under 4 meV more in the first or 8 meV in the second, and that gain is counted. One that runs out of steps may have up to 50 meV left. The size correction (after Kumagai and Oba) uses a static permittivity of 3.3 to 5.7 by axis. Of two sites it is on the one that is lowest at a charge of 0, by 0.12 eV in PBEsol. Its other charges were started only there, and on another site its levels may differ.", "VASP then ran HSE06 on three of the defect's structures and on the perfect cell, with the atoms held. Those are the states that were stable in r²SCAN or might become so, and the hybrid hasn't tested any other charge. The valence-band top is the perfect cell's highest level, moved by r²SCAN's step from its k-point to the true top, and the gap of 3.3 eV is HSE06's by our DFT code.", "As the Fermi level rises through the gap, the defect's charge goes from +1 to 0. (+1/0) lies 1.58 eV above the valence-band top and 1.69 eV below the conduction-band bottom. No negative state was found to be stable in the gap.", "Counting from the valence-band top, the study from r²SCAN+rVV10's energies, in the same gap, has (+1/0) at 1.50 eV.", "At a charge of 0, its nearest C (at first 1.26 Å away) moves about 0.25 Å inwards. At a charge of +1, with one unpaired electron and 81% of the atoms' spin on one C and one O, its nearest C (at first 1.26 Å away) moves about 0.05 Å outwards.", "HSE06 often makes so wide a gap too narrow, by a few tenths of an eV or, in the widest, by over 2 eV, so levels may lie further from one edge or both than is given, and one just inside the true gap may be missed.", "The remaining notes are on the crystal's structure and ground state.", "Its volume ends 5% smaller than in the measured structure from which it began."]}, "run_times": {"this_property": ["Our DFT code, r²SCAN single point, 2 runs (48 atoms): 7 s (24 k-points) and 11 s (96 k-points) on 16 vCPUs (AMD EPYC).", "Our DFT code, r²SCAN single point with band energies, 3 runs (48 atoms, 24 k-points): from 14 s (bands at 48 k-points) to 15 s (bands at 74 k-points) on 16 vCPUs (AMD EPYC), summing to 43 s.", "Our DFT code, HSE06 single point with band energies (48 atoms, 30 k-points, bands at 3 k-points): 6.1 min on 16 vCPUs (Intel Xeon).", "Our DFT code, r²SCAN single point with band energies (48 atoms, 50 k-points, bands at 4 k-points): 14 s on 16 vCPUs (Intel Xeon).", "Our DFT code, r²SCAN DFPT Γ-point phonons, permittivity and Born charges with their ground state (48 atoms, 36 k-points, further k-points of its own for the field's response): 3.9 min on 16 vCPUs (Intel Xeon).", "pydefect, finite-size charge corrections, 11 runs: 2 to 4 s each on 4 vCPUs, summing to 36 s.", "Its runs, timed or not, include those on the perfect crystal, and the semilocal search for the defect's structures."]}}